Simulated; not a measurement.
{"formula": "Ba4HfO6", "space_group": "R-3c", "property": "refractive index and optical absorption", "method": {"name": "r²SCAN by independent particles, moved to HSE06's gap, without excitons, local fields, phonons or spin–orbit coupling", "program": "dft", "known_error": "In our tests on 54 crystals with direct gaps over 1.2 eV, it missed the refractive index measured below the gap by 3% on average, while Abbe numbers were about a quarter too high, and absorption near the edge was often only half the measured."}, "notes": ["The remaining notes are on the crystal's structure and ground state.", "The gap in r²SCAN is typically 20 to 30% too narrow, by our tests."], "structure": {"cell": {"a": 10.391, "c": 12.909}, "sites": [["Ba", "6a", 0, 0, 0.25], ["Ba", "18e", 0.3612, 0, 0.25], ["Hf", "6b", 0, 0, 0], ["O", "36f", 0.0229, 0.1762, 0.4043]], "relaxed_in": "r²SCAN", "starting_structure": "a calculated one from the Alexandria database"}, "values": {"refractive_index_at_long_wavelengths": 1.96, "electronic_permittivity": 3.84, "refractive_index_at_589_nm": 2.0, "refractive_index_at_589_nm_by_polarisation": {"across c": 1.99, "along c": 2.02}, "birefringence_at_long_wavelengths": 0.032, "birefringence_at_589_nm": 0.035, "abbe_number": 34, "onset_of_direct_absorption_at_1_per_μm_eV": 4.85, "onset_above_band_gap_eV": 0.34, "onset_of_direct_absorption_at_10_per_μm_eV": 4.99, "direct_absorption_at_589_nm_per_μm": 0, "efficiency_of_an_ideal_solar_cell_0.5_μm_thick_by_direct_absorption_percent": 0.0}, "ground_state": {"method": "r²SCAN", "program": "dft", "energy_above_hull_meV_per_atom": 58, "magnetic_order": "none"}, "notes_on_the_results": {"notes": ["Every transition is moved up by 1.00 eV, which makes the least direct gap 4.51 eV, as in HSE06. That is also its band gap.", "The transition across r²SCAN's least direct gap, at Γ, is forbidden or nearly so: its Kane energy 2|p|²/m is under 0.01 eV. The first transition at that point whose mean Kane energy is 1 eV or more lies 0.57 eV higher.", "Direct absorption that is under 1 per μm, but can still matter in a thick piece, begins at the least direct gap of 4.51 eV.", "The polarisations' onsets lie close together: their spread, from where one reaches 1 per μm to where all do, is 0.06 eV.", "Up to 12 eV, the mean ε₂, smoothed, has peaks of 2.2 at 6.4 eV and 4.8 at 7.9 eV.", "The onsets share the error of HSE06's gap. In our tests on crystals other than halides to which it gave 4 to 6 eV, HSE06 missed 14 measured band gaps by 0.4 eV on average, nearly always too narrow, and 28 edges of absorption by as much, either way."]}, "run_times": {"this_property": ["HSE06 single point with band energies (22 atoms, 3×3×3 k-mesh, bands at 3 k-points): 23 s on 16 vCPUs (AMD EPYC).", "r²SCAN single point with independent-particle optics, 2 runs (22 atoms, 54 k-points): 28 s (1 k-point for the optics, 93 empty bands) and 24 min (130 empty bands) on 4 vCPUs (AMD EPYC).", "Together these used 1.8 vCPU-hours."]}}